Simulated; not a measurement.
{"formula": "Hf5Mn4Al", "space_group": "P4/mmm", "property": "electric field gradients and quadrupole couplings", "method": {"name": "r²SCAN", "program": "dft", "known_error": "In our tests on 74 crystals, none a known magnet or with a U, 83 quadrupole couplings lay typically 10% from the measured ones, but small ones can be far off, and in four salts with nearly degenerate d orbitals Fe's Mössbauer splittings were mostly 1.6 to 3 times too large."}, "notes": ["The gradients are for atoms at rest. Vzz is the tensor's principal value of largest size. A coupling is the size of eQVzz/h, for the isotope's tabulated quadrupole moment Q (Stone, IAEA, INDC(NDS)-0833, 2021). A site's number counts its element's sites in the structure's order.", "Spin–orbit coupling is left out, which can move the gradients at and beside Hf. In our tests it moved some heavy elements' by next to nothing, and Bi's in Bi₂Se₃ by over half.", "The gradients are those of the magnetic state, whose order, uneven filling of the orbitals or slight distortion can give a site a gradient or an asymmetry that the structure's symmetry forbids. Where it makes a site's atoms differ, the largest is given. An NQR line leaves out the hyperfine field of that order, which would split it.", "The remaining notes are on the crystal's structure and ground state.", "r²SCAN can give a metal moments that are too large, or that the real one lacks, and can choose the wrong order.", "r²SCAN's large moments on Mn made several metals' volumes over 5% too large in our tests."], "caution": "The crystal's structure or ground state is in some doubt; see the notes after the results.", "structure": {"cell": {"a": 3.214, "c": 16.349}, "sites": [["Hf", "1a", 0, 0, 0], ["Hf", "2g", 0, 0, 0.2068], ["Hf", "2g", 0, 0, 0.3909], ["Mn", "2h", 0.5, 0.5, 0.1013], ["Mn", "2h", 0.5, 0.5, 0.3014], ["Al", "1d", 0.5, 0.5, 0.5]], "relaxed_in": "r²SCAN", "starting_structure": "a calculated one from the Alexandria database"}, "values": {"sites": {"Hf1": {"Vzz_1e21_V_per_m2": 2.61, "asymmetry": 0.0, "isotope": "177Hf", "quadrupole_coupling_size_MHz": 212, "highest_NQR_line_MHz": 45.5}, "Hf2": {"Vzz_1e21_V_per_m2": 0.67, "asymmetry": 0.0, "isotope": "177Hf", "quadrupole_coupling_size_MHz": 54.8, "highest_NQR_line_MHz": 11.7}, "Hf3": {"Vzz_1e21_V_per_m2": 7.12, "asymmetry": 0.0, "isotope": "177Hf", "quadrupole_coupling_size_MHz": 580, "highest_NQR_line_MHz": 124}, "Mn1": {"Vzz_1e21_V_per_m2": -1.22, "asymmetry": 0.0, "isotope": "55Mn", "quadrupole_coupling_size_MHz": 9.71, "highest_NQR_line_MHz": 2.91}, "Mn2": {"Vzz_1e21_V_per_m2": 1.72, "asymmetry": 0.0, "isotope": "55Mn", "quadrupole_coupling_size_MHz": 13.7, "highest_NQR_line_MHz": 4.12}, "Al": {"Vzz_1e21_V_per_m2": -0.39, "asymmetry": 0.0, "Vzz_axis": "along c", "isotope": "27Al", "quadrupole_coupling_size_MHz": 1.38, "highest_NQR_line_MHz": 0.413}}}, "ground_state": {"method": "r²SCAN", "program": "dft", "energy_above_hull_meV_per_atom": 117, "magnetic_order": "antiferromagnetic"}, "notes_on_the_results": {"notes": ["By Löwdin's projections, Al's p orbital along the axis of Vzz holds 0.90 electrons, and the two across it 0.81 each on average. These counts move charge from anions to cations, so they compare only between sites with like neighbours, and to about 0.03 electron. In our tests an imbalance of under 0.2 electron followed the gradient poorly.", "At Hf1, Hf2, Hf3, Mn1 and Mn2, a coarser mesh of k-points may change the gradient by up to a quarter, or by 0.04 × 10²¹ V/m² where it is small.", "The remaining notes are on the crystal's structure and ground state.", "Against the structure on which the magnetic orders were first compared, the lowest one's relaxation strains the crystal by up to 2.0% and shifts atoms by up to 0.09 Å."]}, "run_times": {"this_property": ["r²SCAN single point with electric field gradients, 2 runs (10 atoms, spin-polarised): 3.2 min (1,176 k-points) and 5.4 min (2,352 k-points) on 16 vCPUs (Intel Xeon).", "r²SCAN single point (10 atoms, 484 k-points, spin-polarised): 5.2 min on 4 vCPUs (Intel Xeon).", "Together these used 2.6 vCPU-hours."]}}